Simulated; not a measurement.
{"material": "amorphous SiO₂/largely crystalline HfO₂ with an oxide layer of 50% Ag and 50% Sr, at 10.9×10¹⁴ cations/cm²", "family": "thinner and thicker dipole layers between amorphous silica and largely crystalline hafnia", "design": {"dopant": "Ag", "codopant": "Sr", "share": 50, "cations": 12}, "added_cations_1e14_per_cm2": {"Ag": 5.44, "Sr": 5.44}, "method": "Learned potentials made this structure. NEP89 quenched the two films, and PET-MAD relaxed them, and then, with every mass set to 25 u, melted the middle of the stack at 5000 K, held it at 3200 K for 4.5 ps, cooled it to 1400 K in 9 ps and then to 100 K, and relaxed it. r²SCAN at 500 eV (PAW, Γ point, dipole correction) then relaxed it for up to 12 steps, towards 0.12 eV/Å. Atoms tagged 0 stayed where the potentials put them, and those tagged 2 moved as one body. The undoped stacks' and crystalline oxides' values were calculated beforehand in the DFT code, with the same PAW files. A threshold shift is the vacuum step of a blank, which is the same stack with a layer of HfO₂, less this stack's. The blank's layer has as many cations as this one. What HSE06 adds to the blank is taken from a blank with eight. No cell was tested for whether bonds still join the silica to the hafnia.", "check_against_measurements": "At this dose the method failed its check. With La, Al and Y, mean shifts from the blank were 0.37 V off, where predicting no shift gives 0.29, though the three came out in the measured order. From the stack with no layer, which wasn't the check's zero, they were 0.20 V off. The measured values were interpolated or scaled from other doses, and the other elements and quantities are unchecked at this one. No measured shift was compared for Ag. Measured with Sr alone, in other stacks: the most negative of five caps of unknown dose (Kirsch et al., Applied Physics Letters, 2008), whose shifts were 0.25 to 0.6 V in size (Sivasubramani et al., VLSI Symposium 2007).", "limits": "There is no silicon channel, gate metal or fixed charge, and the layer was put at the interface by hand. The potentials have no explicit long-range electrostatics. PET-MAD's energies favour large dipoles more than r²SCAN's do, so it probably exaggerates differences between layers. The slab's free faces can set its gap. The melt's height is fixed by an assumed volume for each oxide, which the added thickness mostly repeats.", "note": "This is one small glass. Its step scatters from glass to glass by 0.6 to 1.2 V, depending on the layer, so only the mean of many is a prediction. A state's shares are as the DFT code divides it among the atoms, and another division would give other shares.", "zero_of_the_shifts": "The blank only adds HfO₂ to HfO₂, which should shift nothing, yet its vacuum step lies 0.41 ± 0.05 V from that of the stack with no layer, for an unknown cause. So the zero of these shifts is unsure by about that much, and those from the blank were mostly more negative than the measured ones.", "threshold_shift_of_all_cells_V": {"mean": -1.502, "standard_error": 0.084, "cells": 121, "mean_from_the_stack_with_no_layer": -1.075}, "r2SCAN": {"vacuum_step_hafnia_less_silica_eV": -2.716, "slab_gap_eV": 1.038, "highest_filled_state_shares": {"Si": 0.08, "O": 0.92, "Hf": 0.0, "Ag": 0.0, "Sr": 0.0}, "lowest_empty_state_shares": {"Si": 0.02, "O": 0.47, "Hf": 0.1, "Ag": 0.36, "Sr": 0.06}, "threshold_shift_V": 0.962, "largest_force_left_eV_per_angstrom": 0.102, "dopants": {"Ag": {"effective_coordination_number": 3.21, "oxygen_bond_angstrom": 2.297, "share_of_its_oxygens_on_Si": 0.76, "share_of_its_oxygens_on_Hf": 0.41}, "Sr": {"effective_coordination_number": 5.27, "oxygen_bond_angstrom": 2.526, "share_of_its_oxygens_on_Si": 0.61, "share_of_its_oxygens_on_Hf": 0.48}}, "Si_O_Si_bridges": 38, "oxygens_on_one_Si": 20, "O_O_bonds": 0}, "structure_from_the_learned_potentials": {"cell_angstrom": [10.5, 10.5, 30.0], "elements": "Si O O O O O O O O O Si O Si O O Si Si Si O O O O Si O O O O O Si O O Si O O O Si Si O O O O O O O O Si O Si O O Si Si Si O Si Si Si Si O O Si O O Si O O O Si O O Si O O O Hf Hf Hf O O Hf Hf O O O O Hf O O O Hf O O Hf O O O Hf O O Hf Hf Hf O Hf O O O O Hf O Hf O O O Hf Hf O O O O Hf O Hf O Hf O O O O Hf O O O O O O O Hf O O O O Hf Hf Ag O O Ag O Ag Ag Sr O O O Sr O Ag Sr Sr O Sr O Sr Ag", "tags": "101111111000101100001001001001001111110001001000101111111000110011000111211211111111222211121212121221211221222221112122212122121222112111211222111111111111111111111", "positions_angstrom": [[6.589, 4.415, 11.557], [1.604, 3.578, 8.617], [9.025, 1.65, 9.534], [10.495, 5.72, 8.209], [7.622, 5.562, 12.043], [8.063, 9.748, 9.916], [7.508, 10.234, 12.471], [5.461, 4.938, 10.551], [5.463, 9.97, 10.734], [5.848, 6.997, 8.98], [1.526, 3.075, 7.084], [8.261, 9.441, 5.353], [8.981, 2.752, 10.694], [1.726, 1.472, 7.019], [10.043, 3.872, 10.244], [2.057, 6.813, 10.816], [8.939, 3.014, 5.999], [4.393, 4.19, 7.026], [9.164, 0.213, 7.476], [5.529, 4.785, 5.968], [3.928, 1.458, 10.247], [5.599, 0.946, 6.182], [9.341, 0.075, 5.858], [9.199, 7.662, 12.252], [7.541, 5.536, 7.537], [2.897, 3.779, 6.421], [1.388, 1.007, 16.019], [0.413, 10.182, 5.597], [8.28, 0.438, 8.797], [2.089, 7.28, 12.342], [4.138, 5.215, 8.259], [7.196, 8.347, 5.985], [1.529, 5.308, 10.517], [6.747, 7.963, 11.448], [0.674, 10.493, 10.174], [7.256, 8.167, 17.262], [1.518, 9.344, 9.469], [5.888, 3.844, 12.878], [1.435, 9.415, 7.837], [3.192, 10.084, 5.948], [8.231, 4.339, 5.296], [9.528, 2.076, 12.06], [5.116, 2.912, 7.722], [6.744, 0.899, 8.511], [8.332, 6.755, 9.789], [7.1, 5.345, 5.978], [7.702, 2.66, 7.023], [7.386, 6.855, 8.481], [3.034, 9.496, 10.132], [7.171, 6.848, 5.298], [0.565, 4.766, 9.269], [4.742, 5.973, 9.532], [1.738, 0.176, 14.533], [7.448, 3.254, 10.847], [4.261, 10.48, 9.733], [8.056, 6.967, 11.365], [6.975, 9.56, 11.136], [1.708, 10.411, 6.58], [7.702, 8.119, 7.515], [9.097, 1.572, 5.207], [5.192, 3.499, 14.306], [3.59, 3.841, 14.11], [4.488, 10.1, 8.177], [6.295, 1.896, 7.32], [1.15, 7.836, 9.928], [1.109, 4.882, 14.384], [5.653, 8.899, 6.003], [4.717, 10.113, 6.568], [10.487, 3.394, 6.51], [3.164, 9.945, 14.652], [2.53, 4.648, 15.029], [3.653, 6.818, 10.359], [4.688, 5.96, 24.792], [9.378, 4.646, 19.984], [5.459, 6.356, 15.986], [6.127, 9.463, 23.266], [9.765, 10.494, 16.232], [1.558, 1.021, 13.182], [6.814, 6.109, 20.987], [7.038, 0.718, 20.575], [1.328, 7.662, 20.391], [0.354, 9.726, 14.669], [4.483, 1.042, 20.308], [2.837, 3.855, 19.188], [2.247, 5.962, 24.741], [0.877, 2.462, 23.26], [9.939, 9.462, 24.792], [5.012, 0.713, 22.974], [9.923, 0.529, 18.144], [1.939, 2.122, 17.602], [0.877, 9.67, 21.11], [10.261, 7.712, 22.978], [2.886, 5.374, 17.795], [5.014, 7.711, 22.979], [1.148, 5.848, 21.164], [10.263, 4.213, 22.976], [10.237, 0.766, 20.096], [2.247, 2.462, 24.734], [5.533, 7.378, 14.365], [8.793, 4.21, 24.369], [6.13, 2.462, 23.271], [7.537, 4.227, 20.642], [9.939, 5.961, 24.792], [8.129, 8.057, 20.75], [6.509, 1.188, 18.652], [5.013, 4.211, 22.978], [2.288, 0.71, 22.779], [5.678, 8.437, 16.993], [0.878, 5.963, 23.266], [2.247, 9.466, 24.739], [3.541, 4.21, 24.366], [7.498, 2.465, 24.748], [7.541, 4.207, 22.785], [3.114, 8.778, 20.193], [5.054, 2.516, 19.086], [0.848, 4.062, 20.175], [7.54, 0.717, 22.785], [9.88, 7.606, 19.998], [7.54, 7.712, 22.784], [4.688, 9.461, 24.79], [3.541, 0.71, 24.364], [8.792, 1.519, 15.707], [6.127, 5.961, 23.268], [4.681, 5.99, 17.961], [3.542, 7.71, 24.368], [7.497, 9.465, 24.739], [6.331, 9.343, 21.126], [2.291, 4.213, 22.78], [8.737, 9.99, 20.613], [8.792, 7.711, 24.368], [9.941, 2.46, 24.789], [10.261, 0.711, 22.974], [0.797, 2.342, 21.127], [6.266, 2.589, 21.145], [4.688, 2.459, 24.793], [3.961, 1.906, 17.538], [1.81, 0.836, 19.22], [2.829, 0.13, 20.75], [7.498, 5.963, 24.741], [8.65, 2.036, 20.243], [6.532, 3.922, 18.938], [2.29, 7.711, 22.784], [0.878, 9.462, 23.264], [8.793, 0.711, 24.369], [7.745, 1.582, 13.755], [3.278, 5.949, 15.736], [5.787, 4.426, 15.484], [0.026, 3.338, 13.44], [7.406, 8.142, 18.883], [7.676, 7.988, 14.081], [0.108, 6.44, 13.313], [4.098, 8.415, 12.727], [8.266, 9.154, 16.474], [5.391, 1.904, 14.456], [7.451, 6.618, 16.726], [5.089, 7.612, 19.67], [0.406, 3.194, 18.396], [8.896, 5.999, 18.324], [4.992, 0.159, 16.083], [8.442, 2.719, 17.759], [1.78, 6.708, 18.673], [10.054, 10.025, 12.217], [2.273, 3.843, 16.463], [1.689, 2.092, 10.875], [4.73, 1.474, 12.319]]}, "structure_after_r2SCAN": {"cell_angstrom": [10.5, 10.5, 30.0], "elements": "Si O O O O O O O O O Si O Si O O Si Si Si O O O O Si O O O O O Si O O Si O O O Si Si O O O O O O O O Si O Si O O Si Si Si O Si Si Si Si O O Si O O Si O O O Si O O Si O O O Hf Hf Hf O O Hf Hf O O O O Hf O O O Hf O O Hf O O O Hf O O Hf Hf Hf O Hf O O O O Hf O Hf O O O Hf Hf O O O O Hf O Hf O Hf O O O O Hf O O O O O O O Hf O O O O Hf Hf Ag O O Ag O Ag Ag Sr O O O Sr O Ag Sr Sr O Sr O Sr Ag", "tags": "101111111000101100001001001001001111110001001000101111111000110011000111211211111111222211121212121221211221222221112122212122121222112111211222111111111111111111111", "positions_angstrom": [[6.594, 4.429, 11.515], [1.604, 3.578, 8.617], [9.031, 1.647, 9.529], [10.554, 5.779, 8.178], [7.616, 5.575, 12.027], [8.066, 9.76, 9.931], [7.483, 10.242, 12.486], [5.415, 4.96, 10.577], [5.451, 9.961, 10.734], [5.848, 6.997, 8.98], [1.526, 3.075, 7.084], [8.261, 9.441, 5.353], [8.978, 2.794, 10.638], [1.726, 1.472, 7.019], [10.025, 3.911, 10.181], [2.04, 6.804, 10.812], [8.939, 3.014, 5.999], [4.393, 4.19, 7.026], [9.164, 0.213, 7.476], [5.529, 4.785, 5.968], [3.937, 1.464, 10.222], [5.599, 0.946, 6.182], [9.341, 0.075, 5.858], [9.202, 7.692, 12.224], [7.541, 5.536, 7.537], [2.897, 3.779, 6.421], [1.481, 0.948, 15.939], [0.413, 10.182, 5.597], [8.28, 0.438, 8.797], [2.112, 7.217, 12.351], [4.138, 5.215, 8.259], [7.196, 8.347, 5.985], [1.525, 5.3, 10.512], [6.749, 7.972, 11.447], [0.686, 10.53, 10.144], [7.357, 8.113, 17.176], [1.509, 9.351, 9.466], [5.95, 3.797, 12.838], [1.435, 9.415, 7.837], [3.192, 10.084, 5.948], [8.231, 4.339, 5.296], [9.512, 2.141, 12.027], [5.116, 2.912, 7.722], [6.744, 0.899, 8.511], [8.335, 6.761, 9.783], [7.1, 5.345, 5.978], [7.702, 2.66, 7.023], [7.386, 6.855, 8.481], [3.028, 9.499, 10.127], [7.171, 6.848, 5.298], [0.572, 4.805, 9.227], [4.729, 5.986, 9.52], [1.799, 0.17, 14.419], [7.44, 3.295, 10.755], [4.257, 10.478, 9.724], [8.059, 6.98, 11.354], [6.967, 9.571, 11.137], [1.708, 10.411, 6.58], [7.702, 8.119, 7.515], [9.097, 1.572, 5.207], [5.2, 3.484, 14.238], [3.616, 3.877, 13.993], [4.488, 10.1, 8.177], [6.295, 1.896, 7.32], [1.125, 7.862, 9.975], [1.118, 4.905, 14.371], [5.653, 8.899, 6.003], [4.717, 10.113, 6.568], [10.487, 3.394, 6.51], [3.218, 9.92, 14.506], [2.566, 4.656, 14.943], [3.628, 6.84, 10.32], [4.853, 5.93, 24.683], [9.52, 4.651, 19.9], [5.522, 6.342, 15.902], [6.291, 9.433, 23.157], [9.859, 10.44, 16.119], [1.594, 1.077, 13.118], [6.938, 6.062, 20.899], [7.181, 0.698, 20.459], [1.448, 7.63, 20.266], [0.433, 9.702, 14.544], [4.588, 1.032, 20.196], [2.944, 3.825, 19.072], [2.411, 5.932, 24.632], [1.041, 2.432, 23.151], [10.103, 9.432, 24.683], [5.177, 0.683, 22.865], [10.021, 0.497, 18.027], [2.056, 2.084, 17.483], [1.012, 9.649, 21.002], [10.426, 7.682, 22.869], [2.973, 5.354, 17.686], [5.178, 7.681, 22.87], [1.311, 5.828, 21.06], [10.427, 4.183, 22.867], [10.364, 0.756, 19.957], [2.411, 2.432, 24.625], [5.562, 7.41, 14.327], [8.957, 4.181, 24.26], [6.294, 2.432, 23.162], [7.682, 4.185, 20.52], [10.103, 5.932, 24.683], [8.266, 8.035, 20.639], [6.638, 1.161, 18.553], [5.177, 4.181, 22.869], [2.452, 0.68, 22.67], [5.773, 8.394, 16.958], [1.042, 5.933, 23.157], [2.411, 9.436, 24.63], [3.705, 4.18, 24.257], [7.662, 2.435, 24.639], [7.705, 4.178, 22.676], [3.24, 8.748, 20.063], [5.17, 2.477, 18.962], [0.986, 4.031, 20.069], [7.704, 0.687, 22.676], [10.008, 7.583, 19.894], [7.704, 7.682, 22.675], [4.852, 9.431, 24.681], [3.705, 0.68, 24.255], [8.889, 1.45, 15.578], [6.291, 5.931, 23.159], [4.759, 5.958, 17.886], [3.706, 7.68, 24.258], [7.662, 9.435, 24.63], [6.471, 9.321, 21.02], [2.455, 4.184, 22.671], [8.874, 9.968, 20.486], [8.956, 7.681, 24.259], [10.105, 2.43, 24.68], [10.426, 0.681, 22.865], [0.944, 2.314, 21.024], [6.406, 2.554, 21.046], [4.852, 2.429, 24.684], [4.071, 1.85, 17.43], [1.924, 0.794, 19.102], [2.946, 0.095, 20.621], [7.662, 5.933, 24.632], [8.782, 2.034, 20.131], [6.662, 3.888, 18.833], [2.454, 7.682, 22.675], [1.042, 9.432, 23.155], [8.957, 0.681, 24.26], [7.731, 1.723, 13.643], [3.333, 5.946, 15.658], [5.8, 4.41, 15.417], [-0.002, 3.412, 13.396], [7.534, 8.072, 18.793], [7.696, 8.133, 14.048], [0.08, 6.458, 13.305], [4.127, 8.364, 12.617], [8.365, 9.1, 16.392], [5.372, 1.894, 14.428], [7.539, 6.572, 16.627], [5.223, 7.558, 19.589], [0.514, 3.129, 18.326], [9.066, 5.93, 18.146], [5.03, 0.055, 15.933], [8.557, 2.676, 17.61], [1.848, 6.668, 18.56], [10.042, 10.078, 12.151], [2.356, 3.813, 16.363], [1.703, 2.152, 10.801], [4.705, 1.442, 12.299]]}, "run_times": ["melt and quench of 2 cells with the learned potential PET-MAD, 64 runs (165 atoms): 2,866 to 7,043 s each on 4 vCPUs (AMD EPYC, Intel Xeon).", "r²SCAN relaxation, 124 runs (165 atoms): 115 to 1,288 s each on 16 vCPUs (AMD EPYC, Intel Xeon).", "HSE06 single point, 4 runs (165 atoms): 513 to 999 s each on 16 vCPUs (AMD EPYC, Intel Xeon)."]}